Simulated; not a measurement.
{"fragment": "SiH3N(CH3)2", "formula": "SiC2H9N", "covered_by": "CO*, 10 in the cell, or 8.6 a nm²", "face": "NiSi(111)", "about": "Part of a network of reactions for the thermal atomic layer deposition of NiSi on itself. The slab was cut from the crystal at rev-vdW-DF2's lattice (a = 5.156, b = 3.364, c = 5.600 Å), and is 8.2 Å thick, with its lowest 57% of atoms held and Ni and Si outermost. In rev-vdW-DF2 it had the lowest surface energy, by only 1 to 3%, of 39 endings of 9 low-index faces that aren't polar, each in its smallest cell, at chemical potentials midway between those of the film's equilibria with its two neighbouring solids. In rev-vdW-DF2's tests of this slab with Cl, CO and an adatom, a finer k-mesh than the energies' moved an energy of adsorption by up to 0.01 eV (0.8%), a wider cell (where the site was the same) by 0.009 eV (0.7%), and more held layers by 0.03 eV (2.3%), where the percentages are of those energies' mean size.", "method": "Plane-wave PAW DFT in our DFT code. rev-vdW-DF2 made the structures and vibrations, from starts that learned potentials proposed, and r²SCAN+rVV10, optB88-vdW and RPBE are single points on those structures. optB88-vdW is close kin to rev-vdW-DF2, so their agreement shows little. RPBE has no dispersion, so it binds large fragments too weakly, to the slab and to each other. A star marks what is adsorbed. Energies are electronic, with no zero-point energy unless they say so. PET-MAD ran with D3 dispersion. The slab is Ni42Si48, with its lowest 51 atoms held, in a cell of 1.16 nm² by 27.5 Å, with a dipole correction. Its k-mesh is 2×2 shifted for structures and 3×3 shifted for energies, which are extrapolated from a Gaussian smearing of 0.2 eV. Each energy had a search for lower electronic states. rev-vdW-DF2's also tested for a magnet, and the other methods have spin only where it found one. In a bond or a structure the slab's atoms are marked (s) and the layer's (l), and z is from the slab's highest atom under the layer alone. Atoms count as bonded within 1.22 times the sum of their covalent radii plus 0.1 Å, and hollows of different stacking aren't told apart. Wavenumbers are with the slab held still, so by the reduced mass the stretch of a bond to one of its atoms is too low, by up to about half where that atom is much the lighter. The layer is held still too, so the stretch of a heavy atom's bond to one of its light atoms can be several times too low. The layer's copies are spectators, and whatever the equation names is added to them. Every structure has that same count, which stay whole on the slab but are arranged anew, and its energy is taken against the layer alone, as its own search arranged it, which needn't be the lowest way. What is added can squeeze the spectators into the rest of a small cell, which can cost more than on a wide face at this coverage. Only a metal atom that is added, bare or in a complex, may bond to spectators, and not if one of its ligands is their like. Any other bond to one counts as another species, and so as another step. Whether such a layer would form, or last at a process's temperature, isn't tested here.", "the_layer_alone_in_rev-vdW-DF2": {"copies_by_their_bonds": {"C to 1 Ni": 6, "C to 2 Si": 2, "C to 1 Ni and 3 Si; O to 1 Si": 2}, "it_rebuilds_the_face": "It moves atoms of the slab by up to about 0.8 Å."}, "known_errors": ["Against 9 binding energies of H, O and small molecules on Ru, Rh and Ir, derived from measurements, the mean absolute error was 0.33 eV (29% of the mean size) in rev-vdW-DF2, 0.49 (43%) in r²SCAN+rVV10, 0.33 (29%) in optB88-vdW and 0.29 (25%) in RPBE. In rev-vdW-DF2, all of them were too strong. RPBE's error is mostly that of NH₃ and two alkanes, which it binds too weakly or not at all. In rev-vdW-DF2, 7 differences between them of over 0.2 eV (0.61 on average) were 25% off, and 100% had the right sign. So rev-vdW-DF2 missed our pass mark (0.2 eV and 25%, with differences under 50% off and 85% right in sign). Trends between faces are barely tested. No measured case had a halogen, a precursor or a large ligand, or was on Mo or a compound.", "That check is of clean faces. Among spectators only two values were checked, water's binding among O on Ru and CO's barrier to burning among O on Rh (with 0.44 of a layer, against the measured 0.5), and the mean absolute error was 0.18 eV (20% of the mean size) in rev-vdW-DF2, 0.33 (37%) in r²SCAN+rVV10, 0.18 (21%) in optB88-vdW and 0.27 (30%) in RPBE. These are too few for a pass.", "A lower arrangement may exist. A fragment that is no step's reactant has seldom had such a start.", "Of 161 random states and tops on covered faces, a search twice as long from another seed found one lower by over 0.1 eV for 29 (18%), by 1.12 eV at most, and only a higher one for 25. It found one for 1 of the 2 that had none.", "In 14 random cases with no spin in the narrower cells, VASP's r²SCAN+rVV10 gave the saddles' heights over their two ends within 0.008 eV of this program's on average (1.0% of their mean size), and 0.04 eV at worst."], "search": "The learned potential PET-MAD relaxed 112 starts, and then 64 changes to the lowest. The starts brought the free molecule down onto the layer or into a hole in it, or took its poses from the clean face, so a lower form may lie behind a barrier. Some were set aside, as two spectators came within bonding distance (27 starts); a spectator rose out of contact with the slab (2 starts); it bonded to a spectator (1 start). Another learned potential relaxed the lowest again. DFT relaxed 4 of the proposed structures.", "reaction": "SiH3N(CH3)2(g) → SiH3N(CH3)2*", "its_energy_eV": {"covered": {"rev-vdW-DF2": -0.47, "r²SCAN+rVV10": -0.48, "optB88-vdW": -0.64, "RPBE": 0.37, "range": "1.01 eV, 206% of their mean size (0.17 eV without RPBE)", "signs": "differ, but only by RPBE's"}, "clean": {"rev-vdW-DF2": -1.21, "r²SCAN+rVV10": -1.4, "optB88-vdW": -1.24, "RPBE": -0.09}}, "rise_from_the_clean_face_eV": {"rev-vdW-DF2": 0.75, "r²SCAN+rVV10": 0.92, "optB88-vdW": 0.6, "RPBE": 0.45, "range": "0.47 eV, 69% of their mean size (0.32 eV without RPBE)", "signs": "agree"}, "in_rev-vdW-DF2": {"bonded": "no bond to the slab", "bonded_on_the_clean_face": "N to 1 Si", "bonds_to_the_slab_Å": "none, and the nearest contact is 2.56 Å", "own_bonds_Å": {"C1–N5": 1.45, "N5–C6": 1.46, "N5–Si10": 1.71, "Si10–H11": 1.49, "Si10–H12": 1.49, "Si10–H13": 1.52}, "bader_charge_e": 0.1, "bader_charges_e": {"C1": 0.36, "N5": -1.45, "C6": 0.35, "Si10": 2.76}, "work_function_eV": {"the_layer_alone": 5.61, "with_it": 5.15}, "wavenumbers_cm-1": "37 46 55 71 73 93 142 212 250 283 319 360 647 657 711 878 914 959 996 1058 1083 1128 1172 1276 1403 1423 1426 1433 1454 1476 1956 2150 2200 2891 2898 2929 2939 3013 3021", "to_the_nearest_spectators_Å": ["H13–C(l) 2.64", "H7–O(l) 2.70", "H7–O(l) 2.73"], "structure_Å": "C1 0.00 0.00 5.33; H2 0.12 1.09 5.40; H3 -0.16 -0.39 6.35; H4 0.94 -0.43 4.95; N5 -1.13 -0.33 4.48; C6 -1.42 -1.76 4.41; H7 -0.56 -2.33 4.04; H8 -1.67 -2.15 5.41; H9 -2.27 -1.95 3.74; Si10 -1.87 0.82 3.45; H11 -3.22 0.31 3.08; H12 -1.92 2.14 4.14; H13 -1.16 1.09 2.13; C(l) 1.30 1.92 1.67; O(l) 0.26 -4.55 2.74; O(l) 1.29 -1.37 2.28"}, "notes": ["SiH3N(CH3)2* is bound differently on the clean face (N to 1 Si), so the two faces' values are of unlike states."], "doubts": ["Some of these results are doubtful; see the notes after them."], "notes_on_the_results": {"doubts": ["SiH3N(CH3)2*, with the layer, moves an atom of the slab by about 0.93 Å, so it doesn't simply lie on the face as that was cut.", "In rev-vdW-DF2 1 of 5 starts of SiH3N(CH3)2* on the clean face didn't stay as they were. The lowest of those became SiH2N(CH3)2* + H*, 0.48 eV below the given state, which may be short-lived.", "On PET-MAD 13 of 112 starts of SiH3N(CH3)2* on the clean face broke up, so it may split as it lands. Its state is only the lowest that stayed whole."]}, "run_times": ["a search for a fragment's layers with the learned potential PET-MAD (132 atoms): 4,384 s on 16 vCPUs (AMD EPYC).", "anneals by molecular dynamics, and relaxations with a learned potential, and not DFT (110 atoms): 133 s on one shared H100.", "relaxations with a learned potential, and not DFT, 2 runs (110 to 123 atoms): 1 to 2 s each on one shared H100.", "rev-vdW-DF2 relaxation of a slab in our DFT code, 8 runs (110 to 123 atoms): 96 to 524 s each on 16 vCPUs (AMD EPYC, Intel Xeon).", "rev-vdW-DF2 single point on a slab in our DFT code, with a search for lower electronic states, 4 runs (110 to 123 atoms): 45 to 469 s each on 16 vCPUs (AMD EPYC, Intel Xeon).", "a search for a fragment's poses with the learned potential PET-MAD (103 atoms): 1,214 s on 16 vCPUs (AMD EPYC).", "a search for a fragment's poses among spectators with the learned potential PET-MAD (123 atoms): 777 s on 16 vCPUs (AMD EPYC).", "r²SCAN+rVV10 single point on a slab in our DFT code, with a search for lower electronic states, 2 runs (110 to 123 atoms): 183 to 196 s each on 16 vCPUs (AMD EPYC).", "optB88-vdW single point on a slab in our DFT code, with a search for lower electronic states, 2 runs (110 to 123 atoms): 102 s each on 16 vCPUs (AMD EPYC).", "RPBE single point on a slab in our DFT code, with a search for lower electronic states, 2 runs (110 to 123 atoms): 60 to 96 s each on 16 vCPUs (AMD EPYC, Intel Xeon).", "rev-vdW-DF2 force constants of an adsorbate by finite differences in our DFT code, 3 runs (123 atoms): 355 to 995 s each on 16 vCPUs (AMD EPYC, Intel Xeon)."]}